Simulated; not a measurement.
{"formula": "Ag4InGa3", "space_group": "Imm2", "property": "orbital make-up of the electronic states", "method": {"name": "r²SCAN, with Löwdin's projections of the states", "program": "our DFT code", "known_error": "In our tests on 61 crystals, our DFT code and VASP agreed within 0.05 eV on a centre and 1 point on a share nine times in ten, but another choice of orbitals often changes a share by 10 to 60% of itself, and typically moves a centre by 0.1 eV, or by 0.3 for an early metal's d and 0.7 for a metal's p."}, "notes": ["Our DFT code projects the states on free atoms' orbitals, made orthogonal by Löwdin's method, and our own script averages over energy, so counts and shares are approximate.", "A shell's centre is the mean energy of the middle 80% of its filled states, over all its element's atoms, and its marks are the means around their 10% and 90% points. Its count includes its share of the bonds, so a formally empty shell has one too.", "Energies are from the Fermi level, and states are counted down to −12 eV, or −17 for In 5s, In 5p, Ga 4s and Ga 4p. A shell may have gaps between its marks, so its centre is a mean and needn't be a level. Weight in a distant band can pull a mark far out, and the centre too.", "Densities of states are of both spins, and are converged to about 5%, except beside narrow peaks and in dips. Those at the Fermi level are averaged over about 0.1 eV, so beside a steep edge they take in its tail.", "The rest of the states lies in shells that aren't named, such as most elements' outer s, or in no orbital, as between the atoms. Most metals' empty p shells aren't projected on, so their neighbours' counts and shares take in part of that weight.", "These states are calculated without spin–orbit coupling, which would split In 5p."], "values": {"filled_shells": {"Ag 4d": {"electrons_per_atom": 9.8, "centre_eV": -5.22, "lower_mark_eV": -6.2, "upper_mark_eV": -4.1}, "In 5s": {"electrons_per_atom": 1.2, "centre_eV": -5.63, "lower_mark_eV": -9.1, "upper_mark_eV": -1.2}, "In 5p": {"electrons_per_atom": 2.2, "centre_eV": -3.66, "lower_mark_eV": -8.0, "upper_mark_eV": -0.6}, "Ga 4s": {"electrons_per_atom": 1.4, "centre_eV": -6.12, "lower_mark_eV": -9.3, "upper_mark_eV": -1.2}, "Ga 4p": {"electrons_per_atom": 2.2, "centre_eV": -3.57, "lower_mark_eV": -7.6, "upper_mark_eV": -0.6}}, "states_at_the_fermi_level_per_eV_per_atom": 0.33, "mean_states_per_eV_per_atom_in_ranges_from_the_fermi_level": {"−1.5 to 0 eV": 0.32, "−0.3 to 0 eV": 0.32, "0 to 0.3 eV": 0.32, "0 to 1.5 eV": 0.33}, "shares_at_the_fermi_level_percent": {"Ga 4p": 48, "In 5p": 13, "Ga 4s": 12, "Ag 4d": 8, "In 5s": 4, "the rest": 15}, "states_at_the_fermi_level_per_eV_per_atom_of_its_element": {"Ag 4d": 0.056, "In 5s": 0.1, "In 5p": 0.34, "Ga 4s": 0.1, "Ga 4p": 0.43}}, "structure": {"cell": {"a": 5.836, "b": 9.883, "c": 5.181}, "sites": [["Ag", "4c", 0.2494, 0, 0], ["Ag", "4d", 0, 0.2494, 0.2305], ["In", "2a", 0, 0, 0.5073], ["Ga", "2b", 0, 0.5, 0.024], ["Ga", "4d", 0, 0.278, 0.7318]], "relaxed_in": "r²SCAN", "starting_structure": "a calculated one from the Alexandria database"}, "ground_state": {"method": "r²SCAN", "program": "our DFT code", "energy_above_hull_meV_per_atom": 120, "magnetic_order": "none"}, "notes_on_the_results": {"notes": ["Within 1.5 eV of the Fermi level the density of states, per eV and atom and averaged over about 0.1 eV, is highest (0.40) at +1.20 eV. Within 1.5 eV of the Fermi level it is lowest (0.29) at −0.30 eV."]}, "run_times": {"this_property": ["Our DFT code, r²SCAN single point with density of states (8 atoms, 8×8×8 k-mesh, 14×14×14 k-mesh for the density of states): 75 s on 16 vCPUs (Intel Xeon)."]}}